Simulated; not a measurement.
{"material": "Hf0.5Zr0.5O2 with Ga on 6.25% of the cation sites and Ta on 6.25% of the cation sites, stress-free", "series": ["Hf0.5Zr0.5O2 with 2 X on cation sites and 2 Ta on cation sites, in a cell of 32 formula units, stress-free: the element X changes", "Hf0.5Zr0.5O2 with 2 Ga on cation sites and 2 X on cation sites, in a cell of 32 formula units, stress-free: the element X changes", "Hf0.5Zr0.5O2 with n Ga on cation sites and n Ta on cation sites, in a cell of 32 formula units, stress-free: the number n changes", "Fluorite oxides with 2 Ga on cation sites and 2 Ta on cation sites, in a cell of 32 formula units, stress-free: the host changes"], "method": "Plane-wave PAW DFT in our DFT code, with static nuclei, in a neutral periodic cell of 32 formula units, Hf14Zr14Ga2Ta2O64. Structures were searched with the learned potential PET-MAD, which also proposed the steps, and relaxed on r²SCAN+rVV10's forces at the k-point (¼, ¼, ¼). Values in r²SCAN, PBEsol and LDA are each relaxed again in that functional, on its own lattice, and HSE06's are single points on the r²SCAN+rVV10 structures. Energies, gaps and charges are taken on four k-points that include Γ, after a search for lower electronic states, which also tries spin in the main method, and in the others if the gap is narrow. A gap is between the last filled and the first empty level there, a defect's included. The smooth cutoff is centred at 570 eV, or 510 eV in HSE06. The cell's edges are free and its angles held, but for the monoclinic phase's own. The polar phase's long axis is a, its polar and spacer layers alternate along b, and its polar axis is c. Space groups are those of the pure oxides. Each phase was tested for a plateau by relaxing its atoms further, towards 0.001 eV/Å, and then its cell if they moved, and any fall of over 0.5 meV per formula unit was kept. The cations are in one fixed quasi-random arrangement. Coordinations are Hoppe's effective ones, with their weighted bond lengths. The search for the tetragonal phase leans against forms in which Hf and Zr lose their eighth bond, and of two searches for a sevenfold phase, one that keeps it whole is preferred to one that half collapses. Two cells' levels are lined up by the mean electrostatic potential at their O atoms. There is no vibrational, surface or interface energy.", "known_errors": ["The checks against measurements give mean differences, for r²SCAN+rVV10 unless another method is named. Our marks were set beforehand. A value's is in brackets, and changes between compositions or stresses have to be within 50% of their size, with 80% going the right way.", "The polar phase's lattice constants, against measured ones of HfO2 with Ce, Y or Zr and of ZrO2: 0.6% off on 16 values (mark 1%). This met our marks.", "The HSE06 gap, against a film of Hf0.5Zr0.5O2: 6% too high on 1 value (mark 10%). This met our marks.", "The tetragonal phase's energy over the monoclinic's at 0 K, against the heats of that change in hot HfO2 and ZrO2: 28% too high on 2 values (mark 30%); the change is 98% off. This missed our marks.", "Whether the dopants with which one lab found a high remanent polarisation (Y, La, Sr, Ba, Nd, Sm and Er) favour polar over monoclinic HfO2, at 6.25%, more than those with a low one (Al, Ga, In, Mg, Co and Ni): 42 of 42 pairs go the right way. This met our marks. The order within either group wasn't tested.", "Which way HfO2's phases move with more Y, Sr, Ba, Mg or Ce, against experiment: 5 of 6 go the right way. This met our marks. The wrong one is Mg's.", "Other dopants weren't checked, nor the effects of vacancies or strain.", "VASP's r²SCAN+rVV10 differs by 6% on 23 energies (of 36 meV per formula unit on average).", "In undoped crystals, on 33 energies (of 47 meV per formula unit on average), the differences from the RPA are 6% for r²SCAN+rVV10, 33% for r²SCAN, 13% for PBEsol, 35% for LDA and 50% for HSE06.", "A doped cell's stress-free phases are searched twice, the second time harder. So a lower form may remain.", "Another quasi-random arrangement of the dopants changed 84 energies between phases by 24% on average, and 28 meV per formula unit at most."], "doubts": ["Some of these results are doubtful; see the notes after them."], "energy_over_the_polar_phase_meV_per_formula_unit": {"monoclinic (P2₁/c)": {"r²SCAN+rVV10": -35.7, "r²SCAN": -51.7, "PBEsol": -52.4, "LDA": -41.0, "HSE06": -63.2, "methods_agree_on_the_sign": "yes"}, "antipolar orthorhombic (Pbca)": {"r²SCAN+rVV10": -0.7, "r²SCAN": 5.9, "PBEsol": 0.7, "LDA": -2.7, "HSE06": 9.4, "methods_agree_on_the_sign": "no"}, "tetragonal (P4₂/nmc)": {"r²SCAN+rVV10": 20.9, "r²SCAN": 16.4, "PBEsol": 20.0, "LDA": 15.4, "HSE06": 16.7, "methods_agree_on_the_sign": "yes"}, "non-polar orthorhombic (Pbcn)": {"r²SCAN+rVV10": 52.7, "r²SCAN": 15.9, "PBEsol": 54.0, "HSE06": -6.3, "methods_agree_on_the_sign": "no among these, but there is no value in LDA"}}, "lowest_of_these": {"r²SCAN+rVV10": "monoclinic", "r²SCAN": "monoclinic", "PBEsol": "monoclinic", "LDA": "monoclinic", "HSE06": "monoclinic"}, "r²SCAN+rVV10_over_the_polar_phase_in_two_other_quasi_random_arrangements_searched_once_meV_per_formula_unit": [{"monoclinic": -41.1, "antipolar": -7.2, "tetragonal": 10.8, "Pbcn": 45.0}, {"monoclinic": -34.4, "antipolar": -0.2, "tetragonal": 15.6, "Pbcn": 50.3}], "changes": {"from": "Hf0.5Zr0.5O2, stress-free", "the monoclinic (P2₁/c) phase's energy over the polar phase's, in meV per formula unit": {"r²SCAN+rVV10": 3.2, "r²SCAN": 4.0, "PBEsol": 4.0, "LDA": 3.2, "HSE06": 2.4, "methods_agree_on_the_sign": "yes"}, "the antipolar orthorhombic (Pbca) phase's energy over the polar phase's, in meV per formula unit": {"r²SCAN+rVV10": 16.1, "r²SCAN": 18.9, "PBEsol": 14.7, "LDA": 13.2, "HSE06": 19.9, "methods_agree_on_the_sign": "yes"}, "the tetragonal (P4₂/nmc) phase's energy over the polar phase's, in meV per formula unit": {"r²SCAN+rVV10": -33.0, "r²SCAN": -40.0, "PBEsol": -30.5, "LDA": -23.8, "HSE06": -37.5, "methods_agree_on_the_sign": "yes"}, "the non-polar orthorhombic (Pbcn) phase's energy over the polar phase's, in meV per formula unit": {"r²SCAN+rVV10": -35.6, "r²SCAN": -30.6, "PBEsol": -31.5, "HSE06": -25.8, "methods_agree_on_the_sign": "yes among these, but there is no value in LDA"}, "the polar phase's gap, in eV": {"r²SCAN+rVV10": -0.34, "r²SCAN": -0.33, "PBEsol": -0.3, "LDA": -0.33, "HSE06": -0.34, "methods_agree_on_the_sign": "yes"}, "the polar phase's last filled and first empty levels, in eV": {"HSE06": [0.06, -0.28]}}, "phases": {"polar orthorhombic (Pca2₁)": {"search": "PET-MAD relaxed 51 starts, of which 51 kept this phase, and r²SCAN+rVV10 refined 2.", "r²SCAN+rVV10": {"a_b_c_A": [5.253, 5.01, 5.045], "volume_per_cation_site_A3": 33.19, "by_element": {"Ga": {"coordination": 5.6, "bond_A": 2.017, "bader_charge_e": 2.02}, "Hf": {"coordination": 6.7, "bond_A": 2.125, "bader_charge_e": 2.73}, "Zr": {"coordination": 6.7, "bond_A": 2.14, "bader_charge_e": 2.69}, "Ta": {"coordination": 6.5, "bond_A": 2.037, "bader_charge_e": 3.04}, "O": {"coordination": 3.3, "bond_A": 2.118, "bader_charge_e": -1.34}}, "mean_anion_shifts_from_fluorite_A": {"tetragonal_along_a": 0.372, "polar_along_c": 0.262, "antipolar_along_c": 0.277}, "rms_shift_from_the_pure_phase_A": 0.09}, "r²SCAN": {"a_b_c_A": [5.274, 5.021, 5.06]}, "PBEsol": {"a_b_c_A": [5.245, 5.007, 5.04]}, "LDA": {"a_b_c_A": [5.196, 4.969, 4.997]}, "gap_eV": {"r²SCAN+rVV10": 4.24, "r²SCAN": 4.25, "PBEsol": 3.73, "LDA": 3.72, "HSE06": 5.38}}, "monoclinic (P2₁/c)": {"search": "PET-MAD relaxed 51 starts, of which 51 kept this phase, and r²SCAN+rVV10 refined 2.", "r²SCAN+rVV10": {"a_b_c_A": [5.287, 5.092, 5.159], "angles_deg": [90.0, 90.0, 99.0], "volume_per_cation_site_A3": 34.3, "by_element": {"Ga": {"coordination": 5.3, "bond_A": 2.003, "bader_charge_e": 2.02}, "Hf": {"coordination": 6.7, "bond_A": 2.124, "bader_charge_e": 2.72}, "Zr": {"coordination": 6.6, "bond_A": 2.132, "bader_charge_e": 2.68}, "Ta": {"coordination": 6.6, "bond_A": 2.039, "bader_charge_e": 3.04}, "O": {"coordination": 3.4, "bond_A": 2.116, "bader_charge_e": -1.34}}}, "r²SCAN": {"a_b_c_A": [5.319, 5.112, 5.157], "angles_deg": [90.0, 90.0, 99.1]}, "PBEsol": {"a_b_c_A": [5.286, 5.092, 5.154], "angles_deg": [90.0, 90.0, 99.3]}, "LDA": {"a_b_c_A": [5.229, 5.046, 5.122], "angles_deg": [90.0, 90.0, 99.2]}, "gap_eV": {"r²SCAN+rVV10": 4.02, "r²SCAN": 4.06, "PBEsol": 3.49, "LDA": 3.47, "HSE06": 5.12}, "last_filled_and_first_empty_levels'_shifts_from_the_polar_phase_eV": {"HSE06": [0.04, -0.22]}}, "antipolar orthorhombic (Pbca)": {"search": "PET-MAD relaxed 51 starts, of which 51 kept this phase, and r²SCAN+rVV10 refined 2.", "r²SCAN+rVV10": {"a_b_c_A": [5.213, 4.986, 5.045], "volume_per_cation_site_A3": 32.79, "by_element": {"Ga": {"coordination": 5.9, "bond_A": 2.054, "bader_charge_e": 2.02}, "Hf": {"coordination": 6.8, "bond_A": 2.132, "bader_charge_e": 2.73}, "Zr": {"coordination": 6.8, "bond_A": 2.144, "bader_charge_e": 2.69}, "Ta": {"coordination": 6.7, "bond_A": 2.046, "bader_charge_e": 3.04}, "O": {"coordination": 3.4, "bond_A": 2.124, "bader_charge_e": -1.34}}}, "r²SCAN": {"a_b_c_A": [5.223, 5.0, 5.06]}, "PBEsol": {"a_b_c_A": [5.209, 4.982, 5.04]}, "LDA": {"a_b_c_A": [5.169, 4.943, 4.997]}, "gap_eV": {"r²SCAN+rVV10": 4.17, "r²SCAN": 4.16, "PBEsol": 3.64, "LDA": 3.64, "HSE06": 5.3}, "last_filled_and_first_empty_levels'_shifts_from_the_polar_phase_eV": {"HSE06": [-0.08, -0.16]}}, "tetragonal (P4₂/nmc)": {"search": "PET-MAD relaxed 51 starts, of which 51 kept this phase, and r²SCAN+rVV10 refined 9.", "r²SCAN+rVV10": {"a_b_c_A": [5.219, 5.047, 5.055], "volume_per_cation_site_A3": 33.29, "by_element": {"Ga": {"coordination": 4.0, "bond_A": 1.877, "bader_charge_e": 2.0}, "Hf": {"coordination": 6.3, "bond_A": 2.122, "bader_charge_e": 2.73}, "Zr": {"coordination": 6.3, "bond_A": 2.133, "bader_charge_e": 2.69}, "Ta": {"coordination": 6.1, "bond_A": 2.024, "bader_charge_e": 3.04}, "O": {"coordination": 3.0, "bond_A": 2.102, "bader_charge_e": -1.34}}, "rms_shift_from_the_pure_phase_A": 0.22, "share_of_Hf_and_Zr_with_eight_bonds_of_those_that_vacancies_allow": 0.82}, "r²SCAN": {"a_b_c_A": [5.264, 5.066, 5.095]}, "PBEsol": {"a_b_c_A": [5.217, 5.044, 5.066]}, "LDA": {"a_b_c_A": [5.135, 5.004, 5.007]}, "gap_eV": {"r²SCAN+rVV10": 4.26, "r²SCAN": 4.38, "PBEsol": 3.79, "LDA": 3.76, "HSE06": 5.41}, "last_filled_and_first_empty_levels'_shifts_from_the_polar_phase_eV": {"HSE06": [-0.09, -0.06]}}, "non-polar orthorhombic (Pbcn)": {"search": "PET-MAD relaxed 51 starts, of which 51 kept this phase, and r²SCAN+rVV10 refined 2.", "r²SCAN+rVV10": {"a_b_c_A": [5.649, 4.923, 5.166], "volume_per_cation_site_A3": 35.92, "by_element": {"Ga": {"coordination": 5.8, "bond_A": 2.007, "bader_charge_e": 2.04}, "Hf": {"coordination": 5.8, "bond_A": 2.077, "bader_charge_e": 2.73}, "Zr": {"coordination": 5.8, "bond_A": 2.094, "bader_charge_e": 2.7}, "Ta": {"coordination": 5.8, "bond_A": 1.983, "bader_charge_e": 3.05}, "O": {"coordination": 2.9, "bond_A": 2.072, "bader_charge_e": -1.35}}}, "r²SCAN": {"a_b_c_A": [5.702, 4.914, 5.193]}, "PBEsol": {"a_b_c_A": [5.665, 4.915, 5.166]}, "gap_eV": {"r²SCAN+rVV10": 4.62, "r²SCAN": 4.59, "PBEsol": 4.08, "HSE06": 5.76}, "last_filled_and_first_empty_levels'_shifts_from_the_polar_phase_eV": {"HSE06": [-0.32, 0.06]}}}, "r²SCAN+rVV10_structure_of_the_polar_phase": {"cell_A": [[10.506, 0.0, 0.0], [0.0, 10.02, 0.0], [0.0, 0.0, 10.09]], "fractional_positions": {"Ga": "0.0247 0.9984 0.0119; 0.5289 0.4946 0.5110", "Hf": "0.0177 0.0113 0.4966; 0.9831 0.2365 0.7513; 0.0112 0.5079 0.5011; 0.9825 0.7451 0.2526; 0.2676 0.2469 0.4999; 0.2640 0.7409 0.4983; 0.4864 0.2496 0.2556; 0.4831 0.2422 0.7504; 0.5168 0.5097 0.9963; 0.4835 0.7369 0.2508; 0.7327 0.0106 0.7525; 0.7648 0.2410 0.9983; 0.7678 0.2406 0.4988; 0.7679 0.7492 0.0023", "Zr": "0.9852 0.2380 0.2440; 0.0127 0.5108 0.9993; 0.9833 0.7491 0.7535; 0.2374 0.0095 0.2484; 0.2311 0.0078 0.7519; 0.2613 0.2413 0.9984; 0.2326 0.5065 0.7464; 0.2678 0.7430 0.9939; 0.5112 0.0073 0.0029; 0.5139 0.0101 0.4964; 0.7352 0.0104 0.2451; 0.7311 0.5080 0.2526; 0.7366 0.5078 0.7496; 0.7619 0.7429 0.5011", "Ta": "0.2304 0.5111 0.2488; 0.4855 0.7352 0.7404", "O": "0.1378 0.1460 0.1283; 0.1182 0.1477 0.3767; 0.1349 0.1465 0.6262; 0.1066 0.1367 0.8798; 0.0690 0.4146 0.1827; 0.1848 0.4150 0.4220; 0.0663 0.4073 0.6760; 0.1822 0.4110 0.9277; 0.1410 0.6427 0.1292; 0.1080 0.6412 0.3742; 0.1364 0.6426 0.6231; 0.1151 0.6449 0.8757; 0.0690 0.9094 0.1807; 0.1842 0.9094 0.4273; 0.0698 0.9086 0.6722; 0.1817 0.9087 0.9298; 0.3866 0.1178 0.1281; 0.3670 0.1133 0.3766; 0.3839 0.1042 0.6262; 0.3609 0.1077 0.8765; 0.3129 0.3528 0.1860; 0.4343 0.3510 0.4333; 0.3159 0.3392 0.6795; 0.4307 0.3438 0.9286; 0.3823 0.6017 0.1200; 0.3439 0.6187 0.3574; 0.3976 0.6070 0.6103; 0.3700 0.6082 0.8635; 0.3244 0.8471 0.1665; 0.4303 0.8428 0.4255; 0.3202 0.8306 0.6830; 0.4363 0.8391 0.9147; 0.6352 0.1466 0.1252; 0.6167 0.1469 0.3745; 0.6338 0.1413 0.6257; 0.6073 0.1442 0.8767; 0.5661 0.4106 0.1741; 0.6827 0.4074 0.4314; 0.5676 0.4094 0.6820; 0.6834 0.4133 0.9295; 0.6335 0.6473 0.1247; 0.6030 0.6350 0.3806; 0.6334 0.6477 0.6311; 0.6102 0.6521 0.8719; 0.5660 0.9092 0.1816; 0.6820 0.9110 0.4295; 0.5622 0.8986 0.6810; 0.6828 0.9149 0.9333; 0.8906 0.1020 0.1108; 0.8680 0.1064 0.3694; 0.8856 0.1039 0.6200; 0.8506 0.1221 0.8618; 0.8179 0.3394 0.1782; 0.9330 0.3407 0.4269; 0.8184 0.3417 0.6744; 0.9322 0.3458 0.9269; 0.8862 0.6092 0.1271; 0.8608 0.6081 0.3773; 0.8854 0.6085 0.6270; 0.8630 0.6141 0.8778; 0.8154 0.8390 0.1829; 0.9325 0.8426 0.4299; 0.8149 0.8431 0.6815; 0.9332 0.8532 0.9324"}}, "notes_on_the_results": {"doubts": ["Of the Hf and Zr that could have eight bonds in the tetragonal cell, fewer keep them in r²SCAN (25%) and PBEsol (46%) than in r²SCAN+rVV10 (82%). So that cell has distorted there, and part of the difference between the functionals is one of structure.", "In LDA, the Pbcn phase relaxed to a structure nearer to the tetragonal phase. It ended 0.18 Å rms from the pure tetragonal phase, with 0 atoms over 0.7 Å from its sites, and 6% of the way to the antipolar phase."]}, "run_times": ["one phase's search with PET-MAD, and its r²SCAN+rVV10 relaxations in our DFT code, 20 runs (96 atoms): 126 to 1,508 s each on 8 vCPUs (AMD EPYC, Intel Xeon).", "tighter r²SCAN+rVV10 relaxations of the phases in our DFT code, 15 runs (96 atoms): 115 to 432 s each on 8 vCPUs (Intel Xeon).", "r²SCAN+rVV10 single points in our DFT code, with a search for lower electronic states and Bader charges (96 atoms): 1,025 s on 16 vCPUs (Intel Xeon 6975P-C).", "the phases, bands and saddle relaxed again in r²SCAN, in our DFT code, with steps from PET-MAD (96 atoms): 4,344 s on 8 vCPUs (Intel Xeon).", "tighter r²SCAN relaxations of the phases in our DFT code (96 atoms): 1,582 s on 8 vCPUs (Intel Xeon).", "r²SCAN single points in our DFT code, with a search for lower electronic states (96 atoms): 1,026 s on 16 vCPUs (Intel Xeon).", "the phases, bands and saddle relaxed again in PBEsol, in our DFT code, with steps from PET-MAD (96 atoms): 1,936 s on 8 vCPUs (Intel Xeon).", "tighter PBEsol relaxations of the phases in our DFT code (96 atoms): 762 s on 8 vCPUs (Intel Xeon).", "PBEsol single points in our DFT code, with a search for lower electronic states (96 atoms): 140 s on 16 vCPUs (Intel Xeon).", "the phases, bands and saddle relaxed again in LDA, in our DFT code, with steps from PET-MAD (96 atoms): 1,549 s on 8 vCPUs (AMD EPYC).", "tighter LDA relaxations of the phases in our DFT code (96 atoms): 504 s on 8 vCPUs (Intel Xeon).", "LDA single points in our DFT code, with a search for lower electronic states (96 atoms): 260 s on 16 vCPUs (Intel Xeon).", "HSE06 single points in our DFT code, with a search for lower electronic states, 2 runs (96 atoms): 77 to 98 s each on one H100.", "r²SCAN+rVV10 single points in our DFT code, with a search for lower electronic states, 3 runs (96 atoms): 122 to 564 s each on 16 vCPUs (Intel Xeon, Intel Xeon 6975P-C)."]}